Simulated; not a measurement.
{"formula": "Cs2RbK3H6", "space_group": "C2/m", "property": "effective masses", "method": {"name": "r²SCAN+rVV10 without spin–orbit coupling or phonons, as the bare bands' conductivity masses, averaged over each edge's carriers at 300 K", "program": "The DFT code and BoltzTraP2 26.3.1", "known_error": "In our tests against HSE06 with spin–orbit coupling, r²SCAN's mean masses were 8% off for the electrons of 12 semiconductors and 13% off for the holes of nine, which were mostly too light."}, "notes": ["A carrier's mass is the harmonic mean over directions.", "The distance to the next band is the least at one k-point, among the states within 0.1 eV of the edge.", "Coordinates of k are in the reciprocal axes of the conventional cell.", "The remaining notes are on the crystal's structure and ground state.", "The gap in r²SCAN+rVV10 is typically 20 to 30% too narrow, by our tests."], "values": {"electron_mass_mₑ": 0.58, "electron_masses_by_direction_mₑ": {"along b": 0.46, "at 23° from [101]": 0.56, "at 18° from [10−1]": 0.8}, "electron_density_of_states_mass_mₑ": 1.1, "effective_density_of_conduction_states_at_300_K_per_cm3": 2.8e+19, "conduction_bottom_at": "zone-boundary point k = (0.5, 0.5, 0)", "distance_to_the_next_conduction_band_eV": 0.29, "hole_mass_mₑ": 1.1, "hole_masses_by_direction_mₑ": {"at 24° from c": 0.63, "along b": 1.5, "at 12° from [101]": 2.3}, "hole_density_of_states_mass_mₑ": 1.3, "effective_density_of_valence_states_at_300_K_per_cm3": 3.9e+19, "valence_top_at": "Γ", "distance_to_the_next_valence_band_eV": 0.07}, "structure": {"cell": {"a": 18.277, "b": 4.14, "c": 8.404, "beta": 104.25}, "sites": [["Cs", "4i", 0.332, 0, 0.6661], ["Rb", "2a", 0, 0, 0], ["K", "2c", 0, 0, 0.5], ["K", "4i", 0.3351, 0, 0.164], ["H", "4i", 0.1583, 0, 0.6013], ["H", "4i", 0.1688, 0, 0.0656], ["H", "4i", 0.4951, 0, 0.2529]], "relaxed_in": "r²SCAN+rVV10", "starting_structure": "a calculated one from the Alexandria database"}, "ground_state": {"method": "r²SCAN+rVV10", "program": "dft", "energy_above_hull_meV_per_atom": 17, "magnetic_order": "none"}, "run_times": {"this_property": ["r²SCAN+rVV10 single point with band energies, 5 runs (12 atoms, 36 k-points): from 7 s (bands at 264 k-points) to 12 s (bands at 320 k-points) on 16 vCPUs (Intel Xeon), summing to 48 s.", "BoltzTraP2, band interpolation and Boltzmann transport (12 atoms, 6 bands, 567 irreducible k-points): 7 s on 4 vCPUs (AMD EPYC).", "Together these used 13 vCPU-minutes."]}}